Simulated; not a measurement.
{"formula": "BaCaMgAu2", "space_group": "I-4m2", "property": "orbital make-up of the electronic states", "method": {"name": "r²SCAN, with Löwdin's projections of the states", "program": "our DFT code", "known_error": "In our tests on 61 crystals, our DFT code and VASP agreed within 0.05 eV on a centre and 1 point on a share nine times in ten, but another choice of orbitals often changes a share by 10 to 60% of itself, and typically moves a centre by 0.1 eV, or by 0.3 for an early metal's d and 0.7 for a metal's p."}, "notes": ["Our DFT code projects the states on free atoms' orbitals, made orthogonal by Löwdin's method, and our own script averages over energy, so counts and shares are approximate.", "A shell's centre is the mean energy of the middle 80% of its filled states, over all its element's atoms, and its marks are the means around their 10% and 90% points. Its count includes its share of the bonds, so a formally empty shell has one too.", "Energies are from the Fermi level, and states are counted down to −12 eV, or −17 for Ba 5p. A shell may have gaps between its marks, so its centre is a mean and needn't be a level. Weight in a distant band can pull a mark far out, and the centre too.", "Densities of states are of both spins, and are converged to about 5%, except beside narrow peaks and in dips. Those at the Fermi level are averaged over about 0.1 eV, so beside a steep edge they take in its tail.", "The empty d shells of Ba and Ca are projected on for the shares, and not for the counts.", "The d shells of Ba and Ca are wide enough to take in part of the neighbours' states, so their weight at the Fermi level can be too high.", "These states are calculated without spin–orbit coupling, which would split Au 5d and Ba 5p."], "caution": "Some of these results are doubtful; see the notes after them.", "values": {"filled_shells": {"Ba 5p": {"electrons_per_atom": 6.0, "centre_eV": -14.18, "lower_mark_eV": -14.3, "upper_mark_eV": -14.1}, "Au 5d": {"electrons_per_atom": 9.8, "centre_eV": -4.8, "lower_mark_eV": -5.4, "upper_mark_eV": -4.3}}, "states_at_the_fermi_level_per_eV_per_atom": 0.64, "mean_states_per_eV_per_atom_in_ranges_from_the_fermi_level": {"−1.5 to 0 eV": 0.37, "−0.3 to 0 eV": 0.53, "0 to 0.3 eV": 0.66, "0 to 1.5 eV": 0.74}, "shares_at_the_fermi_level_percent": {"Ba 5d": 27, "Ca 3d": 18, "Au 5d": 3, "the rest": 51}, "states_at_the_fermi_level_per_eV_per_atom_of_its_element": {"Ba 5d": 0.87, "Ca 3d": 0.59, "Au 5d": 0.049}}, "structure": {"cell": {"a": 4.63, "c": 13.096}, "sites": [["Ba", "2a", 0, 0, 0], ["Ca", "2c", 0, 0.5, 0.25], ["Mg", "2d", 0, 0.5, 0.75], ["Au", "4e", 0, 0, 0.3893]], "relaxed_in": "r²SCAN", "starting_structure": "a calculated one from the Alexandria database"}, "ground_state": {"method": "r²SCAN", "program": "our DFT code", "energy_above_hull_meV_per_atom": 82, "magnetic_order": "none"}, "notes_on_the_results": {"notes": ["Within 1.5 eV of the Fermi level the density of states, per eV and atom and averaged over about 0.1 eV, is highest (1.07) at +0.70 eV. Within 1.5 eV of the Fermi level it is lowest (0.15) at −1.10 eV.", "The rest of the states lies in shells that aren't named, such as most elements' outer s, or in no orbital, as between the atoms. At the Fermi level it is so large that the named shells are a poor description. Most metals' empty p shells aren't projected on, so their neighbours' counts and shares take in part of that weight."]}, "run_times": {"this_property": ["Our DFT code, r²SCAN single point with density of states, 2 runs (5 atoms, 8×8×8 k-mesh, 15×15×15 k-mesh for the density of states): 67 to 71 s each on 4 vCPUs (AMD EPYC).", "Of these, the runs added for the analysis of the shells (methods run: r²SCAN) used 4.5 vCPU-minutes.", "Of these, the runs added for the analysis of the Fermi level (methods run: r²SCAN) used 4.7 vCPU-minutes.", "A calculation may also rest on runs that weren't added for it."]}}